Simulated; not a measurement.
{"formula": "Li2AuSn", "space_group": "F-43m", "property": "Mössbauer parameters", "of": {"nucleus": "119Sn"}, "method": {"name": "r²SCAN", "program": "dft", "known_error": "In our tests its isomer shifts missed 27 measured ones by 0.12 mm/s on average, and its splittings were typically a quarter off, and too large for tin(II)."}, "notes": ["The parameters are for atoms at rest. Velocities are for the γ ray of 23.87 keV.", "The isomer shift is against CaSnO₃ or SnO₂, from the density at the nucleus by a straight line that is fitted to the measured shifts of 27 sites. How well it ranks similar crystals hasn't been tested.", "The values leave out spin–orbit coupling."], "values": {"sites": {"Sn": {"isomer_shift_mm_per_s": 1.79, "quadrupole_splitting_mm_per_s": 0}}}, "structure": {"cell": {"a": 6.478}, "sites": [["Li", "4a", 0, 0, 0], ["Li", "4c", 0.25, 0.25, 0.25], ["Au", "4b", 0.5, 0.5, 0.5], ["Sn", "4d", 0.75, 0.75, 0.75]], "relaxed_in": "r²SCAN", "starting_structure": "a measured one from the Crystallography Open Database"}, "ground_state": {"method": "r²SCAN", "program": "dft", "energy_above_hull_meV_per_atom": 0, "magnetic_order": "none"}, "notes_on_the_results": {"notes": ["By Löwdin's projections, Sn's valence shell holds 1.54 s and 3.63 p electrons. These counts move charge from anions to cations, so they compare only between sites with like neighbours, and to about 0.03 electron. In a few test crystals an s electron was worth about +3.6 mm/s of shift, and a p electron −0.4."]}, "run_times": {"this_property": ["r²SCAN single point with electric field gradients, 2 runs (4 atoms): 11 s (18×18×18 k-mesh) and 19 s (25×25×25 k-mesh) on 4 vCPUs (AMD EPYC).", "r²SCAN single point (4 atoms, 15×15×15 k-mesh): 8 s on 4 vCPUs (AMD EPYC).", "Together these used 2.5 vCPU-minutes."]}}